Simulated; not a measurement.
{"formula": "CaYIr4Ge4", "space_group": "P4/mmm", "property": "optical response and colour of a metal", "method": {"name": "r²SCAN", "program": "dft", "known_error": "In our tests on 21 metals, its reflectance near 633 nm missed the measured one by 4 percentage points in the median, but by 19 to 28 in copper, TiN and AuAl₂, and in an earlier test by 38 in VN."}, "notes": ["The spectrum is that of independent particles, without local fields or spin–orbit coupling. The free electrons' damping isn't calculated, but taken as 0.1 eV. The transitions between bands are smeared by 0.1 eV, and their lifetimes, which would smooth peaks and dips, are left out.", "A reflectance is a flat surface's at normal incidence, and the colour is that of its mirror reflection in daylight. They and ε are means over polarisations. The film is free-standing and has that mean ε, and the sunlight is AM1.5G. The sphere is far smaller than the wavelength, and a value for a range is a mean over photon energy. The dip is the lowest clear local minimum from 390 to 750 nm, and its place is only rough.", "The lowest plasmon is taken as the first energy at which ε₁ rises through zero with an ε₂ under 2, or under 5 if that zero is sharp. The strongest peak of energy loss can lie far higher. Over 8 eV ε₁ often grazes zero, so the plasmon can be many eV wide, and another zero could have counted. Its energy hasn't been tested against measurement."], "values": {"unscreened_plasma_energy_of_free_electrons_eV": 4.27, "least_unscreened_plasma_energy_over_polarisations_eV": 3.68, "polarisation_of_plasmon_and_onset": "along c", "lowest_plasmon_eV": 16.28, "interband_onset_eV": null, "reflectance_percent": {"450 nm": 39, "550 nm": 43, "633 nm": 48, "650 nm": 49}, "permittivity_at_633_nm": {"ε1": 3.5, "ε2": 15}, "dip_in_reflectance": {"wavelength_nm": 440, "reflectance_percent": 37}, "interband_ε2": {"0.5 eV": 15, "0.75 eV": 16, "1 eV": 20, "1.25 eV": 18, "1.5 eV": 16, "2 eV": 15, "3 eV": 12, "5 eV": 9.3}, "colour_CIELAB": {"L*": 72, "a*": 2, "b*": 5, "C*": 5}, "sunlight_absorbed_by_an_opaque_piece_percent": 49, "daylight_through_a_10_nm_film_percent": 33, "width_of_hyperbolic_range_eV": 0.0, "absorption_of_a_small_sphere_in_water_um2_per_um3": {"400 to 700 nm": 17, "700 to 1350 nm": 5.7}, "mean_interband_ε2_from_800_to_2500_nm": 17}, "structure": {"cell": {"a": 4.148, "c": 10.292}, "sites": [["Ca", "1a", 0, 0, 0], ["Y", "1d", 0.5, 0.5, 0.5], ["Ir", "4i", 0, 0.5, 0.2536], ["Ge", "2g", 0, 0, 0.3785], ["Ge", "2h", 0.5, 0.5, 0.1242]], "relaxed_in": "r²SCAN", "starting_structure": "a calculated one, made by putting other elements into a structure from the Materials Project or the Crystallography Open Database and relaxing it with the learned potential PET-OMat"}, "ground_state": {"method": "r²SCAN", "program": "dft", "energy_above_hull_meV_per_atom": 9, "magnetic_order": "none"}, "notes_on_the_results": {"notes": ["The free electrons' plasma energy is 4.27 eV (3.7 across c and 5.3 along c). The plasmon is given for light polarised along c, where the crystal conducts best. That polarisation's ε₁ first rises through zero at 2.16 eV, but with an ε₂ of 8.4 that is too damped to count as a plasmon. The lowest zero that is sharp, or has little loss, is the plasmon at 16.28 eV.", "Up to 8 eV, the mean ε₂ of the transitions between bands has a local peak of 21 at 1.0 eV. For light polarised along c, the ε₂ of the transitions between bands is already over 1 at 0.3 eV, the lowest energy that is looked at, so no onset is given. A clear window, in which it stays under 1 just above the plasmon, is looked for only where the plasmon lies under 5 eV.", "At 633 nm, by axis, ε is 6.3 + 19i across c and −2.3 + 8.2i along c. Depending on the polarisation, it reflects 49% across c and 46% along c, a contrast of 3 points.", "Between 0.5 and 5 eV, a small sphere of it in water absorbs with its most prominent peak at 2.72 eV, where its cross-section for each volume is 21 μm² per μm³ and ε is 1.3 + 5.5i for the polarisation that absorbs most. By 5 eV that cross-section has risen further, to 48. The sphere's plasmon needs ε₁ near −3.5 and a small ε₂.", "From 0.73 eV to 2.15 eV, ε₁ is negative for one polarisation and positive for another, and that is the widest of several such stretches. But to count as hyperbolic it has to be larger in size than ε₂ in both, and no such range is 0.05 eV wide. Within that stretch it comes nearest at 1.08 eV, where ε is 14 + 16i across c and −29 + 29i along c."]}, "run_times": {"this_property": ["r²SCAN single point with independent-particle optics (10 atoms, 384 k-points, 192-point k-mesh for the optics, 157 bands, k·p interpolation between the k-points): 1.7 min on 4 vCPUs (AMD EPYC)."]}}